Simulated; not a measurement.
{"formula": "Y2PtAu3", "space_group": "Pmm2", "property": "Bader charges", "method": {"name": "r²SCAN, with Bader's analysis of the density", "program": "our DFT code", "known_error": "In our tests on over 100 crystals, our DFT code's and VASP's mean charges of an element differed by 0.01 e in the median, and by about 0.3 e at most, in perchlorates, where our DFT code's match a calculation with all the electrons."}, "notes": ["Sites are numbered by element in the order of the structure's list, and are given only where an element's atoms differ by 0.05 e or more.", "A Bader charge is not an oxidation state: in a salt it's usually smaller, and in an alloy it also counts how the atoms share the space.", "Our own script averages the atoms' charges, and gives any maximum of the density on a bond between two like atoms of a non-metal or metalloid to those atoms.", "Electrons between the atoms, as in an electride, count as an atom's unless the density has a maximum there.", "The values leave out spin–orbit coupling."], "values": {"mean_charges_e": {"Y": 1.84, "Pt": -1.16, "Au": -0.84}, "charges_of_unlike_sites_e": {"Au1": -0.78, "Au2": -0.92, "Au3": -0.81}, "mean_basin_volumes_Å3": {"Y": 15.2, "Pt": 24.6, "Au": 24.6}}, "structure": {"cell": {"a": 3.451, "b": 4.775, "c": 7.809}, "sites": [["Y", "1a", 0, 0, 0], ["Y", "1b", 0, 0.5, 0.4616], ["Pt", "1c", 0.5, 0, 0.3051], ["Au", "1c", 0.5, 0, 0.6489], ["Au", "1d", 0.5, 0.5, 0.1434], ["Au", "1d", 0.5, 0.5, 0.7997]], "relaxed_in": "r²SCAN", "starting_structure": "a calculated one from the Alexandria database"}, "ground_state": {"method": "r²SCAN", "program": "our DFT code", "energy_above_hull_meV_per_atom": 120, "magnetic_order": "none"}, "run_times": {"this_property": ["Our DFT code, r²SCAN single point with Bader charges (6 atoms, 700 k-points): 37 s on 4 vCPUs (Intel Xeon)."]}}